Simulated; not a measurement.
{"formula": "Mo2NCl7", "space_group": "P-1", "property": "a calculation that gave no result", "of": {"calculation": "magnetocrystalline anisotropy", "settings": {"functional": "r2SCAN", "self-consistent": false}}, "method": {"name": "magnetocrystalline anisotropy, for the crystal as relaxed in r²SCAN+U+rVV10 (U = 2.7 eV on Mo)", "program": "dft"}, "notes": ["The remaining notes are on the crystal's structure and ground state.", "r²SCAN+U+rVV10 can choose the wrong magnetic order, or give one to a crystal that really has none."], "caution": "The crystal's structure or ground state is in some doubt; see the notes after the results.", "structure": {"cell": {"a": 9.055, "b": 10.03, "c": 12.803, "alpha": 101.59, "beta": 110.77, "gamma": 99.58}, "sites": [["Mo", "2i", 0.0287, 0.4249, 0.2313], ["Mo", "2i", 0.1318, 0.9265, 0.8323], ["Mo", "2i", 0.3562, 0.0702, 0.6745], ["Mo", "2i", 0.4494, 0.5687, 0.2699], ["N", "2i", 0.2535, 0.0044, 0.7502], ["N", "2i", 0.2514, 0.5027, 0.2506], ["Cl", "2i", 0.0331, 0.9247, 0.1924], ["Cl", "2i", 0.0213, 0.2232, 0.0811], ["Cl", "2i", 0.0567, 0.5736, 0.4001], ["Cl", "2i", 0.0844, 0.4589, 0.8981], ["Cl", "2i", 0.0958, 0.2493, 0.347], ["Cl", "2i", 0.1758, 0.956, 0.4907], ["Cl", "2i", 0.2528, 0.7251, 0.8103], ["Cl", "2i", 0.2481, 0.2748, 0.6845], ["Cl", "2i", 0.327, 1.0434, 1.0118], ["Cl", "2i", 0.4047, 0.7493, 0.1562], ["Cl", "2i", 0.422, 0.5461, 0.6055], ["Cl", "2i", 0.4487, 0.4335, 0.1047], ["Cl", "2i", 0.4641, 0.0652, 0.3106], ["Cl", "2i", 0.4823, 0.7729, 0.4213]], "relaxed_in": "r²SCAN+U+rVV10 (U = 2.7 eV on Mo)", "starting_structure": "a measured one from the Crystallography Open Database"}, "ground_state": {"method": "r²SCAN+U+rVV10", "program": "dft", "energy_above_hull_meV_per_atom": 229, "magnetic_order": "ferromagnetic"}, "notes_on_the_results": {"notes": ["The anisotropy is not settled, since second variation couldn't be solved, and self-consistent runs alone aren't made for an order of so low a symmetry. The finest k-mesh has 18 points, with a smearing of 0.05 eV.", "The remaining notes are on the crystal's structure and ground state.", "The crystal's relaxation moved far from the starting structure.", "A U works against bonds between atoms of Mo or W, and favours moments in their place. In this crystal, atoms of Mo or W have moments, and their polyhedra share edges or faces. Not all such neighbours really bond. But if these do, their moments, their couplings and the gap may be false, and a form with shorter bonds may be more stable.", "The gap in r²SCAN+U+rVV10 may be too narrow, but a U on Mo or W can also open a gap in a crystal that is really a metal."]}, "run_times": {"this_calculation": ["r²SCAN single point with force-theorem magnetic anisotropy, stopped by an error (40 atoms, 12 k-points, spin-polarised): 3.6 min on 16 vCPUs (AMD EPYC).", "r²SCAN single point, 2 runs (40 atoms, spin-polarised): 55 s (18 k-points) and 60 s (12 k-points) on 16 vCPUs (AMD EPYC).", "pymatgen, Ewald sums of magnetic dipoles: 2 s on 4 vCPUs (AMD EPYC).", "Together these used 88 vCPU-minutes."]}}